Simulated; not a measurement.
{"formula": "Hf6Os7Al16", "space_group": "Fm-3m", "property": "optical response and colour of a metal", "method": {"name": "r²SCAN", "program": "dft", "known_error": "In our tests on 21 metals, its reflectance near 633 nm missed the measured one by 4 percentage points in the median, but by 19 to 28 in copper, TiN and AuAl₂, and in an earlier test by 38 in VN."}, "notes": ["The spectrum is that of independent particles, without local fields or spin–orbit coupling. The free electrons' damping isn't calculated, but taken as 0.1 eV. The transitions between bands are smeared by 0.1 eV, and their lifetimes, which would smooth peaks and dips, are left out.", "A reflectance is a flat surface's at normal incidence, and the colour is that of its mirror reflection in daylight. They and ε are means over polarisations. The film is free-standing and has that mean ε, and the sunlight is AM1.5G. The sphere is far smaller than the wavelength, and a value for a range is a mean over photon energy. The dip is the lowest clear local minimum from 390 to 750 nm, and its place is only rough.", "The lowest plasmon is taken as the first energy at which ε₁ rises through zero with an ε₂ under 2, or under 5 if that zero is sharp. The strongest peak of energy loss can lie far higher. Over 8 eV ε₁ often grazes zero, so the plasmon can be many eV wide, and another zero could have counted. Its energy hasn't been tested against measurement."], "values": {"unscreened_plasma_energy_of_free_electrons_eV": 2.14, "lowest_plasmon_eV": 19.84, "interband_onset_eV": null, "reflectance_percent": {"450 nm": 52, "550 nm": 48, "633 nm": 50, "650 nm": 50}, "permittivity_at_633_nm": {"ε1": -0.02, "ε2": 16}, "dip_in_reflectance": {"wavelength_nm": 520, "reflectance_percent": 47}, "interband_ε2": {"0.5 eV": 82, "0.75 eV": 75, "1 eV": 48, "1.25 eV": 29, "1.5 eV": 19, "2 eV": 16, "3 eV": 8.8, "5 eV": 7.5}, "plasmonic_quality_−ε1/ε2_at_633_nm": 0.0, "colour_CIELAB": {"L*": 76, "a*": 2, "b*": -2, "C*": 3}, "sunlight_absorbed_by_an_opaque_piece_percent": 41, "daylight_through_a_10_nm_film_percent": 29, "absorption_of_a_small_sphere_in_water_um2_per_um3": {"400 to 700 nm": 19, "700 to 1350 nm": 5.9}, "mean_interband_ε2_from_800_to_2500_nm": 51}, "structure": {"cell": {"a": 12.261}, "sites": [["Hf", "24e", 0.2925, 0, 0], ["Os", "4a", 0, 0, 0], ["Os", "24d", 0, 0.25, 0.25], ["Al", "32f", 0.1197, 0.1197, 0.1197], ["Al", "32f", 0.3358, 0.3358, 0.3358]], "relaxed_in": "r²SCAN", "starting_structure": "a calculated one from the Materials Project"}, "ground_state": {"method": "r²SCAN", "program": "dft", "energy_above_hull_meV_per_atom": 45, "magnetic_order": "none"}, "notes_on_the_results": {"notes": ["The mean ε₁ first rises through zero at 0.45 eV, but with an ε₂ of 88 that is too damped to count as a plasmon. The lowest zero that is sharp, or has little loss, is the plasmon at 19.84 eV.", "Up to 8 eV, the mean ε₂ of the transitions between bands has a local peak of 11 at 6.4 eV. It is already over 1 at 0.3 eV, the lowest energy that is looked at, so no onset is given. A clear window, in which it stays under 1 just above the plasmon, is looked for only where the plasmon lies under 5 eV.", "Between 0.5 and 5 eV, a small sphere of it in water absorbs with its most prominent peak at 4.04 eV, where its cross-section for each volume is 40 μm² per μm³ and ε is 1.5 + 7.1i. The sphere's plasmon needs ε₁ near −3.5 and a small ε₂."]}, "run_times": {"this_property": ["r²SCAN single point with independent-particle optics (29 atoms, 5×5×5 k-mesh, 362 bands, k·p interpolation between the k-points): 2.9 min on 4 vCPUs (AMD EPYC)."]}}